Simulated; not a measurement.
{"formula": "BiZrSi2O8", "space_group": "I-4m2", "property": "relaxed structure and formation energy", "method": {"name": "r²SCAN", "program": "dft", "known_error": "On oxides and halides in our tests, it missed measured formation enthalpies by 0.07 eV per atom and volumes by 1% on average. Its competing phases and elements may have used any of our builds. Put on one zero, their energies agreed within 0.13 meV per atom in nine of ten, but about one magnetic run in fifty ended in another state."}, "notes": ["A learned potential took the relaxation's first steps, and DFT finished it. No distortion of lower symmetry was looked for, except any that an order of spins or orbitals brings, so the crystal may be unstable against one.", "The values with spin–orbit coupling rest on a further run, with no atom moved. All the others leave it out. In our tests on four compounds of Pb, formation energies lay 0.12 eV per atom below measured enthalpies on average without the coupling, and 0.03 below with it.", "The hull is built from a list of measured and predicted phases of these elements, in the same method. Most of those were relaxed by a learned potential and then loosely by DFT, which in a few left the potential's cell as it was.", "In our tests the cohesive energies of 22 transition metals missed by 0.4 eV per atom on average, and a compound carries its elements' errors in proportion.", "Without spin–orbit coupling, which lowers free atoms of Tl, Pb, Bi and Po, the cohesive energy is too high.", "The states at the Fermi level are averaged over about 0.1 eV.", "A label such as Si1 counts that element's sites, in the structure's order.", "Our list of phases has no other structure of this formula, so none was compared."], "caution": "Some of these results are doubtful; see the notes after them.", "structure": {"cell": {"a": 6.76, "c": 6.11}, "sites": [["Bi", "2a", 0, 0, 0], ["Zr", "2c", 0, 0.5, 0.25], ["Si", "2b", 0, 0, 0.5], ["Si", "2d", 0, 0.5, 0.75], ["O", "8i", 0.1875, 0, 0.6698], ["O", "8i", 0.3259, 0, 0.0661]], "relaxed_in": "r²SCAN", "before_relaxation": {"source": "a calculated one from the Alexandria database", "space_group": "I-4m2", "cell": {"a": 6.849, "c": 6.165}, "sites": [["Bi", "2a", 0, 0, 0], ["Zr", "2c", 0, 0.5, 0.25], ["Si", "2b", 0, 0, 0.5], ["Si", "2d", 0, 0.5, 0.75], ["O", "8i", 0.1868, 0, 0.6705], ["O", "8i", 0.3272, 0, 0.065]]}}, "values": {"formation_energy_eV_per_atom": -2.663, "energy_above_hull_meV_per_atom": 101, "cohesive_energy_eV_per_atom": 6.0, "band_gap_eV": 0.0, "states_at_fermi_level_per_eV_per_atom": 0.21, "unenhanced_sommerfeld_coefficient_mJ_per_K2_per_mol_of_atoms": 0.48, "density_g_per_cm3": 5.76, "volume_Å3_per_atom": 11.63, "magnetic_order": "none", "formation_energy_with_spin_orbit_eV_per_atom": -2.616, "band_gap_with_spin_orbit_eV": 0.0, "states_at_fermi_level_with_spin_orbit_per_eV_per_atom": 0.21, "dimensions_of_bonding": 3, "is_polar": false, "nearest_neighbours_Å": {"Si–O": 1.63, "Zr–O": 2.17, "Bi–O": 2.24}, "neighbours": {"Bi": "8 O (4 at 2.24 and 4 at 2.38 Å)", "Zr": "8 O (4 at 2.17 and 4 at 2.26 Å) [distorted ZrO₈ triangular dodecahedron]", "Si1": "4 O at 1.64 Å [SiO₄ tetrahedron, angles 101 to 114°]", "Si2": "4 O at 1.63 Å [SiO₄ tetrahedron, angles 93 to 118°]", "O1": "1 Si at 1.64 Å, 1 Zr at 2.17 Å and 1 Bi at 2.38 Å", "O2": "1 Si at 1.63 Å, 1 Bi at 2.24 Å and 1 Zr at 2.26 Å"}, "shortest_distances_of_other_pairs_Å": {"Bi–Si": 3.05, "Zr–Si": 3.05, "Bi–Zr": 3.71, "Si–Si": 3.71}, "lowest_mixture_of_other_formulas": [{"formula": "ZrSiO4", "space_group": "I4_1/amd", "share_of_atoms": 0.5, "formation_energy_eV_per_atom": -3.422, "structure_is_from": "the Materials Project"}, {"formula": "Bi4Si3O12", "space_group": "I-43d", "share_of_atoms": 0.396, "formation_energy_eV_per_atom": -2.179, "structure_is_from": "the Materials Project"}, {"formula": "SiO2", "space_group": "P3_221", "share_of_atoms": 0.062, "formation_energy_eV_per_atom": -3.021, "structure_is_from": "the Materials Project"}, {"formula": "O2", "space_group": "C2/m", "share_of_atoms": 0.042, "formation_energy_eV_per_atom": -0.028, "structure_is_from": "the Materials Project"}], "energy_above_that_mixture_meV_per_atom": 101}, "notes_on_the_results": {"notes": ["Through its 8 O, Bi shares edges with 4 Zr and 2 Si, and corners with 4 Si. Through its 8 O, Zr shares edges with 4 Bi and 2 Si, and corners with 4 Si. Through its 4 O, Si1 shares edges with 2 Bi, and corners with 4 Zr. Through its 4 O, Si2 shares edges with 2 Zr, and corners with 4 Bi.", "The formation energy is relative to rhombohedral Bi, ω-Zr (lower in r²SCAN than its usual form), diamond Si and O₂ molecules.", "No lower state came from starting with parallel spins.", "Its Fermi level lies about 0.7 eV below a gap of about 3.3 eV, with 1 hole between them for every 12 atoms.", "By the formula's charges, its Bi has a partly filled s shell, so in the real crystal those ions may split into two valences and open a gap. In our tests BaBiO₃, SrBiO₃ and BiO₂ were metals with one Bi site, but had gaps in lower forms with two."]}, "run_times": {"relaxation_and_ground_state": ["The learned potential PET-MAD, first guess at the structure, which DFT may not use (12 atoms): 12 s on 4 vCPUs (AMD EPYC).", "r²SCAN single point, 5 runs (12 atoms): from 6 s (5×5×5 k-mesh, light settings) to 19 s (9×9×9 k-mesh) on 4 vCPUs (AMD EPYC), summing to 55 s.", "r²SCAN relaxation (12 atoms, 256 k-points, 5 steps): 6 s on 16 vCPUs (AMD EPYC).", "r²SCAN single point with band energies (12 atoms, 7×7×7 k-mesh, bands at 150 k-points): 6 s on 16 vCPUs (AMD EPYC).", "r²SCAN single point with density of states (12 atoms, 5×5×5 k-mesh, 10×10×10 k-mesh for the density of states): 17 s on 4 vCPUs (AMD EPYC).", "r²SCAN+SOC single point with density of states (12 atoms, 5×5×5 k-mesh, 10×10×10 k-mesh for the density of states): 18 s on 16 vCPUs (AMD EPYC).", "Together these used 14 vCPU-minutes."]}}